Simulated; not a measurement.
{"material": "amorphous Dy₀.₉Al₀.₁O₁.₅ on GaN", "family": "amorphous insulators on GaN and silicon carbide", "design": {"channel": "GaN", "host": "Dy", "guest": "Al", "share": 0.1, "nitrogen": 0}, "what": "one periodic stack of amorphous Dy₀.₉Al₀.₁O₁.₅ and GaN(0001), with two interfaces", "formula": "Al4Dy38Ga120H18N120O72", "method": "Quenched from the melt with the learned potential PET-MAD, and partly relaxed in r²SCAN (our DFT code) with the channel's inner planes held. The barriers use this stack's line-up, HSE06 edges for the channel, and dielectric-dependent PBE0 edges for the vibrating glass. The channel is two mirrored halves, whose backs are capped with hydrogen and face each other across a gap.", "check_against_measurements": {"summary": "Barriers for holes were compared with 18 photoemission values from three groups, mostly of simple oxides on GaN. A change of insulator within one group's values was 0.63 eV off, against 1.03 eV for predicting no change, but among the metal oxides alone it was hardly better than predicting no change. Barriers for electrons failed the same check (1.6 eV off, no better than no change), and oxynitrides, the interface's own dipole and the other properties are unchecked.", "properties": {"barrier for holes": {"bar": "missed, with an error in a change of 0.63 eV, where 0.5 was allowed and predicting no change gives 1.03", "least_change_taken_as_resolved": "0.65 eV"}}, "failed": {"barrier for electrons": "an error in a change of 1.63 eV, against a bar of 0.50 and 1.60 for predicting no change"}}, "known_limit": "Against 12 measured cases on GaN and SiC, ten of this method's conduction edges were within about 0.8 eV, as often high as low. MgO's was about 3 eV too low, and that of an oxide of Al and Ti 1.5 eV too high. So a change in the barrier for electrons between insulators was no better than predicting none. Where our DFT code holds a lanthanide's 4f shell in the core, it uses pslibrary's PAW files with an added f projector. That projector was set by agreement with VASP, so a repeat in VASP isn't wholly independent.", "caveats": ["The learned potential treated Dy as Y. DFT has Dy with its 4f shell in the core, so the edges leave out any 4f levels.", "By our own rule, a cell is partly crystallised if its cations' strongest Bragg peak is over half a perfect crystal's. Glassy ones have 0.15 to 0.4 of it, and some lie between.", "The hybrid's gaps of these glasses can miss those of real films by about 2 eV either way. Silica's is 9.9 eV against a measured 8.9 (Afanas'ev and Stesmans, 2000), and MgO's barriers on GaN are 2.3 eV for holes and 0.1 for electrons, against a measured 1.2 and 2.8 (Supardan and colleagues, 2019)."], "quench_ps": 13.8, "partly_crystallised": false, "strongest_bragg_peak_of_the_cations": 0.282, "barriers_ev": {"electrons": 1.677, "holes": 0.763}, "r2scan_gap_at_one_k_point_ev": 2.176, "largest_force_left_ev_angstrom": 0.224, "structure_from_learned_potential": {"lattice_angstrom": [[9.567, 5.524, 0.0], [-9.567, 5.524, 0.0], [0.0, 0.0, 46.145]], "sites_fractional": [["Ga", 0.0047, 0.5038, 0.6089], ["Ga", 0.1721, 0.8364, 0.6097], ["Ga", 0.0018, 0.0018, 0.6096], ["Ga", 0.1662, 0.3318, 0.6084], ["Ga", 0.3375, 0.6718, 0.6091], ["Ga", 0.332, 0.1683, 0.6121], ["Ga", 0.4963, 0.4953, 0.598], ["Ga", 0.6664, 0.8426, 0.605], ["Ga", 0.5082, 0.0043, 0.6099], ["Ga", 0.6688, 0.3379, 0.6114], ["Ga", 0.8425, 0.6658, 0.6076], ["Ga", 0.836, 0.1718, 0.5997], ["N", 0.1701, 0.6697, 0.5943], ["N", 0.3393, 0.0061, 0.5961], ["N", 0.1679, 0.1666, 0.5945], ["N", 0.3316, 0.5011, 0.5936], ["N", 0.499, 0.8359, 0.5926], ["N", 0.5002, 0.3298, 0.5943], ["N", 0.6681, 0.6666, 0.5953], ["N", 0.8381, 0.0048, 0.5929], ["N", 0.6695, 0.1739, 0.5942], ["N", 0.8347, 0.498, 0.5941], ["N", 0.0033, 0.8359, 0.5946], ["N", 0.0039, 0.3374, 0.5931], ["Ga", 0.167, 0.6677, 0.5523], ["Ga", 0.3338, 0.0007, 0.5533], ["Ga", 0.1674, 0.1663, 0.5525], ["Ga", 0.3304, 0.5006, 0.5507], ["Ga", 0.4985, 0.8337, 0.5513], ["Ga", 0.4996, 0.3289, 0.5513], ["Ga", 0.6694, 0.6685, 0.5509], ["Ga", 0.8353, 0.9999, 0.5505], ["Ga", 0.6645, 0.1671, 0.5514], ["Ga", 0.8334, 0.4988, 0.5522], ["Ga", 0.0017, 0.8343, 0.5522], ["Ga", 0.0023, 0.336, 0.5507], ["N", 0.0, 0.5, 0.5379], ["N", 0.1667, 0.8333, 0.5379], ["N", 0.0, 0.0, 0.5379], ["N", 0.1667, 0.3333, 0.5379], ["N", 0.3333, 0.6667, 0.5379], ["N", 0.3333, 0.1667, 0.5379], ["N", 0.5, 0.5, 0.5379], ["N", 0.6667, 0.8333, 0.5379], ["N", 0.5, 0.0, 0.5379], ["N", 0.6667, 0.3333, 0.5379], ["N", 0.8333, 0.6667, 0.5379], ["N", 0.8333, 0.1667, 0.5379], ["Ga", 0.0, 0.5, 0.4955], ["Ga", 0.1667, 0.8333, 0.4955], ["Ga", 0.0, 0.0, 0.4955], ["Ga", 0.1667, 0.3333, 0.4955], ["Ga", 0.3333, 0.6667, 0.4955], ["Ga", 0.3333, 0.1667, 0.4955], ["Ga", 0.5, 0.5, 0.4955], ["Ga", 0.6667, 0.8333, 0.4955], ["Ga", 0.5, 0.0, 0.4955], ["Ga", 0.6667, 0.3333, 0.4955], ["Ga", 0.8333, 0.6667, 0.4955], ["Ga", 0.8333, 0.1667, 0.4955], ["N", 0.1667, 0.6667, 0.4816], ["N", 0.3333, 1.0, 0.4816], ["N", 0.1667, 0.1667, 0.4816], ["N", 0.3333, 0.5, 0.4816], ["N", 0.5, 0.8333, 0.4816], ["N", 0.5, 0.3333, 0.4816], ["N", 0.6667, 0.6667, 0.4816], ["N", 0.8333, 1.0, 0.4816], ["N", 0.6667, 0.1667, 0.4816], ["N", 0.8333, 0.5, 0.4816], ["N", 0.0, 0.8333, 0.4816], ["N", 1.0, 0.3333, 0.4816], ["Ga", 0.1667, 0.6667, 0.4392], ["Ga", 0.3333, 1.0, 0.4392], ["Ga", 0.1667, 0.1667, 0.4392], ["Ga", 0.3333, 0.5, 0.4392], ["Ga", 0.5, 0.8333, 0.4392], ["Ga", 0.5, 0.3333, 0.4392], ["Ga", 0.6667, 0.6667, 0.4392], ["Ga", 0.8333, 1.0, 0.4392], ["Ga", 0.6667, 0.1667, 0.4392], ["Ga", 0.8333, 0.5, 0.4392], ["Ga", 0.0, 0.8333, 0.4392], ["Ga", 1.0, 0.3333, 0.4392], ["N", 0.0, 0.5, 0.4253], ["N", 0.1667, 0.8333, 0.4253], ["N", 0.0, 0.0, 0.4253], ["N", 0.1667, 0.3333, 0.4253], ["N", 0.3333, 0.6667, 0.4253], ["N", 0.3333, 0.1667, 0.4253], ["N", 0.5, 0.5, 0.4253], ["N", 0.6667, 0.8333, 0.4253], ["N", 0.5, 0.0, 0.4253], ["N", 0.6667, 0.3333, 0.4253], ["N", 0.8333, 0.6667, 0.4253], ["N", 0.8333, 0.1667, 0.4253], ["Ga", 0.0, 0.5, 0.3829], ["Ga", 0.1667, 0.8333, 0.3829], ["Ga", 0.0, 0.0, 0.3829], ["Ga", 0.1667, 0.3333, 0.3829], ["Ga", 0.3333, 0.6667, 0.3829], ["Ga", 0.3333, 0.1667, 0.3829], ["Ga", 0.5, 0.5, 0.3829], ["Ga", 0.6667, 0.8333, 0.3829], ["Ga", 0.5, 0.0, 0.3829], ["Ga", 0.6667, 0.3333, 0.3829], ["Ga", 0.8333, 0.6667, 0.3829], ["Ga", 0.8333, 0.1667, 0.3829], ["N", 0.1667, 0.6667, 0.369], ["N", 0.3333, 1.0, 0.369], ["N", 0.1667, 0.1667, 0.369], ["N", 0.3333, 0.5, 0.369], ["N", 0.5, 0.8333, 0.369], ["N", 0.5, 0.3333, 0.369], ["N", 0.6667, 0.6667, 0.369], ["N", 0.8333, 1.0, 0.369], ["N", 0.6667, 0.1667, 0.369], ["N", 0.8333, 0.5, 0.369], ["N", 0.0, 0.8333, 0.369], ["N", 1.0, 0.3333, 0.369], ["H", 0.3333, 1.0, 0.3469], ["H", 0.1667, 0.1667, 0.3469], ["H", 0.3333, 0.5, 0.3469], ["H", 0.5, 0.8333, 0.3469], ["H", 0.6667, 0.6667, 0.3469], ["H", 0.6667, 0.1667, 0.3469], ["H", 0.8333, 0.5, 0.3469], ["H", 0.0, 0.8333, 0.3469], ["H", 1.0, 0.3333, 0.3469], ["Ga", 0.0031, 0.5041, 0.9999], ["Ga", 0.1677, 0.833, 0.9988], ["Ga", 0.9927, 0.9916, 0.9979], ["Ga", 0.1662, 0.333, 0.0086], ["Ga", 0.3344, 0.6668, 0.0058], ["Ga", 0.3278, 0.1657, 0.9965], ["Ga", 0.4982, 0.4981, 0.9988], ["Ga", 0.6635, 0.8272, 0.999], ["Ga", 0.5049, 0.9962, 0.9983], ["Ga", 0.6628, 0.3287, 0.9984], ["Ga", 0.8292, 0.6609, 0.9993], ["Ga", 0.8367, 0.1668, 0.9986], ["N", 0.1646, 0.6683, 0.0154], ["N", 0.3353, 0.001, 0.0116], ["N", 0.1607, 0.1614, 0.0129], ["N", 0.3343, 0.4966, 0.016], ["N", 0.5033, 0.8343, 0.0153], ["N", 0.4955, 0.3291, 0.0126], ["N", 0.665, 0.6629, 0.0139], ["N", 0.8314, 0.9974, 0.0129], ["N", 0.6694, 0.1661, 0.013], ["N", 0.8315, 0.495, 0.0131], ["N", 0.999, 0.8298, 0.0128], ["N", 0.9997, 0.3354, 0.0142], ["Ga", 0.1653, 0.6673, 0.057], ["Ga", 0.3341, 0.0001, 0.0549], ["Ga", 0.1663, 0.1633, 0.0566], ["Ga", 0.3357, 0.5006, 0.0581], ["Ga", 0.5024, 0.8356, 0.0569], ["Ga", 0.4995, 0.3326, 0.0552], ["Ga", 0.6667, 0.6666, 0.0559], ["Ga", 0.833, 0.9995, 0.0555], ["Ga", 0.6668, 0.1667, 0.0555], ["Ga", 0.8324, 0.4992, 0.0557], ["Ga", 0.9998, 0.8325, 0.0555], ["Ga", 0.9976, 0.3335, 0.0571], ["N", 0.0, 0.5, 0.0702], ["N", 0.1667, 0.8333, 0.0702], ["N", 0.0, 0.0, 0.0702], ["N", 0.1667, 0.3333, 0.0702], ["N", 0.3333, 0.6667, 0.0702], ["N", 0.3333, 0.1667, 0.0702], ["N", 0.5, 0.5, 0.0702], ["N", 0.6667, 0.8333, 0.0702], ["N", 0.5, 0.0, 0.0702], ["N", 0.6667, 0.3333, 0.0702], ["N", 0.8333, 0.6667, 0.0702], ["N", 0.8333, 0.1667, 0.0702], ["Ga", 0.0, 0.5, 0.1126], ["Ga", 0.1667, 0.8333, 0.1126], ["Ga", 0.0, 0.0, 0.1126], ["Ga", 0.1667, 0.3333, 0.1126], ["Ga", 0.3333, 0.6667, 0.1126], ["Ga", 0.3333, 0.1667, 0.1126], ["Ga", 0.5, 0.5, 0.1126], ["Ga", 0.6667, 0.8333, 0.1126], ["Ga", 0.5, 0.0, 0.1126], ["Ga", 0.6667, 0.3333, 0.1126], ["Ga", 0.8333, 0.6667, 0.1126], ["Ga", 0.8333, 0.1667, 0.1126], ["N", 0.1667, 0.6667, 0.1264], ["N", 0.3333, 1.0, 0.1264], ["N", 0.1667, 0.1667, 0.1264], ["N", 0.3333, 0.5, 0.1264], ["N", 0.5, 0.8333, 0.1264], ["N", 0.5, 0.3333, 0.1264], ["N", 0.6667, 0.6667, 0.1264], ["N", 0.8333, 1.0, 0.1264], ["N", 0.6667, 0.1667, 0.1264], ["N", 0.8333, 0.5, 0.1264], ["N", 0.0, 0.8333, 0.1264], ["N", 1.0, 0.3333, 0.1264], ["Ga", 0.1667, 0.6667, 0.1688], ["Ga", 0.3333, 1.0, 0.1688], ["Ga", 0.1667, 0.1667, 0.1688], ["Ga", 0.3333, 0.5, 0.1688], ["Ga", 0.5, 0.8333, 0.1688], ["Ga", 0.5, 0.3333, 0.1688], ["Ga", 0.6667, 0.6667, 0.1688], ["Ga", 0.8333, 1.0, 0.1688], ["Ga", 0.6667, 0.1667, 0.1688], ["Ga", 0.8333, 0.5, 0.1688], ["Ga", 0.0, 0.8333, 0.1688], ["Ga", 1.0, 0.3333, 0.1688], ["N", 0.0, 0.5, 0.1827], ["N", 0.1667, 0.8333, 0.1827], ["N", 0.0, 0.0, 0.1827], ["N", 0.1667, 0.3333, 0.1827], ["N", 0.3333, 0.6667, 0.1827], ["N", 0.3333, 0.1667, 0.1827], ["N", 0.5, 0.5, 0.1827], ["N", 0.6667, 0.8333, 0.1827], ["N", 0.5, 0.0, 0.1827], ["N", 0.6667, 0.3333, 0.1827], ["N", 0.8333, 0.6667, 0.1827], ["N", 0.8333, 0.1667, 0.1827], ["Ga", 0.0, 0.5, 0.2251], ["Ga", 0.1667, 0.8333, 0.2251], ["Ga", 0.0, 0.0, 0.2251], ["Ga", 0.1667, 0.3333, 0.2251], ["Ga", 0.3333, 0.6667, 0.2251], ["Ga", 0.3333, 0.1667, 0.2251], ["Ga", 0.5, 0.5, 0.2251], ["Ga", 0.6667, 0.8333, 0.2251], ["Ga", 0.5, 0.0, 0.2251], ["Ga", 0.6667, 0.3333, 0.2251], ["Ga", 0.8333, 0.6667, 0.2251], ["Ga", 0.8333, 0.1667, 0.2251], ["N", 0.1667, 0.6667, 0.239], ["N", 0.3333, 1.0, 0.239], ["N", 0.1667, 0.1667, 0.239], ["N", 0.3333, 0.5, 0.239], ["N", 0.5, 0.8333, 0.239], ["N", 0.5, 0.3333, 0.239], ["N", 0.6667, 0.6667, 0.239], ["N", 0.8333, 1.0, 0.239], ["N", 0.6667, 0.1667, 0.239], ["N", 0.8333, 0.5, 0.239], ["N", 0.0, 0.8333, 0.239], ["N", 1.0, 0.3333, 0.239], ["H", 0.3333, 1.0, 0.2611], ["H", 0.1667, 0.1667, 0.2611], ["H", 0.3333, 0.5, 0.2611], ["H", 0.5, 0.8333, 0.2611], ["H", 0.6667, 0.6667, 0.2611], ["H", 0.6667, 0.1667, 0.2611], ["H", 0.8333, 0.5, 0.2611], ["H", 0.0, 0.8333, 0.2611], ["H", 1.0, 0.3333, 0.2611], ["O", 0.8243, 0.7414, 0.89], ["Dy", 0.6451, 0.7186, 0.7894], ["Dy", 0.308, 0.0419, 0.7421], ["O", 0.3782, 0.6827, 0.8599], ["Dy", 0.6779, 0.3365, 0.7599], ["O", 0.7621, 0.7851, 0.6947], ["O", 0.8726, 0.1869, 0.959], ["O", 0.5463, 0.0061, 0.6478], ["O", 0.1272, 0.9804, 0.7729], ["O", 0.0915, 0.7294, 0.8864], ["O", 0.1468, 0.4546, 0.8339], ["O", 0.145, 0.9984, 0.7061], ["O", 0.9033, 0.421, 0.7616], ["O", 0.7708, 0.848, 0.8308], ["O", 0.6587, 0.3507, 0.6505], ["O", 0.4853, 0.5883, 0.821], ["Dy", 0.4661, 0.666, 0.9337], ["O", 0.39, 0.2647, 0.7335], ["Dy", 0.8559, 0.3559, 0.9326], ["O", 0.5816, 0.2517, 0.804], ["Dy", 0.9522, 0.2691, 0.7293], ["O", 0.4918, 0.6045, 0.748], ["O", 0.3587, 0.8823, 0.8257], ["Dy", 0.717, 0.0019, 0.9329], ["Dy", 0.7428, 0.9778, 0.6821], ["Dy", 0.3298, 0.6603, 0.8133], ["O", 0.0293, 0.5215, 0.9594], ["Dy", 0.856, 0.2016, 0.8704], ["Dy", 0.8835, 0.6022, 0.8618], ["O", 0.6771, 0.8491, 0.6437], ["O", 0.5488, 0.8968, 0.709], ["Al", 0.1835, 0.9152, 0.8804], ["O", 0.1028, 0.9853, 0.9032], ["O", 0.6821, 0.4049, 0.7146], ["Dy", 0.6456, 0.493, 0.9318], ["O", 0.8453, 0.3816, 0.849], ["Dy", 0.5714, 0.0465, 0.8034], ["O", 0.4875, 0.5048, 0.9596], ["Dy", 0.4917, 0.2836, 0.6866], ["O", 0.0012, 0.4562, 0.7055], ["Dy", 0.9033, 0.0517, 0.7985], ["O", 0.5001, 0.2937, 0.9067], ["O", 0.9856, 0.9737, 0.958], ["Dy", 0.622, 0.2868, 0.8674], ["Dy", 0.074, 0.6227, 0.7394], ["O", 0.5192, 0.8242, 0.7869], ["Dy", 0.4067, 0.7465, 0.7443], ["O", 0.5205, 0.4989, 0.6884], ["Dy", 0.8473, 0.4737, 0.6798], ["O", 0.4364, 0.0632, 0.701], ["O", 0.9014, 0.0689, 0.9016], ["Dy", 0.0992, 0.1532, 0.9278], ["O", 0.995, 0.0003, 0.649], ["O", 0.6708, 0.5164, 0.8477], ["O", 0.6642, 0.524, 0.7733], ["O", 0.9888, 0.1401, 0.8416], ["Al", 0.5802, 0.0664, 0.7185], ["O", 0.8076, 0.8802, 0.7647], ["O", 0.3221, 0.6556, 0.9673], ["O", 0.6881, 0.1648, 0.9061], ["Dy", 0.9888, 0.982, 0.7388], ["Dy", 0.2089, 0.296, 0.8399], ["O", 0.7482, 0.1722, 0.7059], ["Dy", 0.4682, 0.9022, 0.8724], ["O", 0.6294, 0.0888, 0.8503], ["O", 0.6538, 0.3221, 0.9579], ["O", 0.3309, 0.1977, 0.651], ["O", 0.8365, 0.6544, 0.6478], ["Dy", 0.9324, 0.9437, 0.8678], ["O", 0.1113, 0.9322, 0.8471], ["Dy", 0.2872, 0.3798, 0.7531], ["O", 0.2557, 0.6956, 0.7069], ["Dy", 0.3671, 0.8654, 0.6734], ["O", 0.038, 0.1823, 0.7614], ["O", 0.7873, 0.4652, 0.901], ["O", 0.164, 0.8087, 0.9577], ["O", 0.3491, 0.674, 0.6484], ["Dy", 0.1629, 0.8566, 0.8062], ["Al", 0.3998, 0.3542, 0.8898], ["Dy", 0.1794, 0.506, 0.6768], ["O", 0.5295, 0.9998, 0.9586], ["O", 0.9438, 0.0908, 0.7031], ["Dy", 0.0037, 0.8301, 0.6756], ["O", 0.0254, 0.6378, 0.8176], ["Dy", 0.1465, 0.1805, 0.6778], ["O", 0.1779, 0.3514, 0.7094], ["Dy", 0.9591, 0.4155, 0.8078], ["O", 0.3, 0.158, 0.9568], ["O", 0.5006, 0.5325, 0.8999], ["Dy", 0.1606, 0.5626, 0.8792], ["Dy", 0.642, 0.6535, 0.6586], ["O", 0.2769, 0.6743, 0.916], ["O", 0.2209, 0.5512, 0.7674], ["O", 0.8193, 0.6442, 0.9594], ["Dy", 0.9798, 0.8002, 0.9325], ["O", 0.3574, 0.9962, 0.8921], ["O", 0.0009, 0.3716, 0.8988], ["Dy", 0.4524, 0.1162, 0.9344], ["O", 0.5957, 0.8369, 0.8983], ["O", 0.006, 0.4954, 0.6477], ["Al", 0.1926, 0.668, 0.9487], ["O", 0.9359, 0.6713, 0.7105], ["Dy", 0.6019, 0.6767, 0.8633], ["Dy", 0.516, 0.4016, 0.8123], ["O", 0.2512, 0.8227, 0.7613], ["O", 0.299, 0.3157, 0.7978], ["O", 0.4092, 0.3009, 0.8541], ["O", 0.1768, 0.8388, 0.6495], ["O", 0.6485, 0.8163, 0.9595], ["O", 0.1547, 0.3346, 0.6471], ["Dy", 0.6651, 0.5962, 0.7259], ["O", 0.805, 0.171, 0.7972], ["O", 0.224, 0.3001, 0.8921], ["O", 0.5451, 0.0947, 0.7542]]}, "structure_after_r2scan": {"lattice_angstrom": [[9.567, 5.524, 0.0], [-9.567, 5.524, 0.0], [0.0, 0.0, 46.145]], "sites_fractional": [["Ga", 0.0017, 0.5023, 0.6091], ["Ga", 0.1684, 0.8342, 0.6104], ["Ga", 0.0018, 0.0025, 0.6111], ["Ga", 0.1653, 0.33, 0.61], ["Ga", 0.337, 0.671, 0.6096], ["Ga", 0.33, 0.1666, 0.6123], ["Ga", 0.4952, 0.4948, 0.5987], ["Ga", 0.6666, 0.8451, 0.606], ["Ga", 0.5046, 0.0032, 0.6098], ["Ga", 0.6674, 0.3353, 0.6113], ["Ga", 0.8374, 0.6638, 0.6084], ["Ga", 0.8349, 0.1706, 0.6006], ["N", 0.1688, 0.6684, 0.5948], ["N", 0.3351, 0.0035, 0.596], ["N", 0.1666, 0.1662, 0.595], ["N", 0.33, 0.4997, 0.5942], ["N", 0.4983, 0.8353, 0.5929], ["N", 0.4993, 0.3294, 0.5945], ["N", 0.6659, 0.6678, 0.5955], ["N", 0.8388, 0.0048, 0.5932], ["N", 0.6681, 0.1718, 0.5941], ["N", 0.8326, 0.4978, 0.5943], ["N", 0.0001, 0.8345, 0.5954], ["N", 0.0035, 0.3365, 0.5939], ["Ga", 0.167, 0.6678, 0.5527], ["Ga", 0.333, 0.0003, 0.5534], ["Ga", 0.1669, 0.1662, 0.553], ["Ga", 0.33, 0.5003, 0.5513], ["Ga", 0.4985, 0.8336, 0.5516], ["Ga", 0.4995, 0.329, 0.5516], ["Ga", 0.6691, 0.6687, 0.5514], ["Ga", 0.8355, 0.0, 0.5509], ["Ga", 0.6647, 0.167, 0.5515], ["Ga", 0.8332, 0.4991, 0.5524], ["Ga", 0.0013, 0.8343, 0.5529], ["Ga", 0.0024, 0.3358, 0.5514], ["N", 0.0, 0.5, 0.5379], ["N", 0.1667, 0.8333, 0.5379], ["N", 0.0, 0.0, 0.5379], ["N", 0.1667, 0.3333, 0.5379], ["N", 0.3333, 0.6667, 0.5379], ["N", 0.3333, 0.1667, 0.5379], ["N", 0.5, 0.5, 0.5379], ["N", 0.6667, 0.8333, 0.5379], ["N", 0.5, 0.0, 0.5379], ["N", 0.6667, 0.3333, 0.5379], ["N", 0.8333, 0.6667, 0.5379], ["N", 0.8333, 0.1667, 0.5379], ["Ga", 0.0, 0.5, 0.4955], ["Ga", 0.1667, 0.8333, 0.4955], ["Ga", 0.0, 0.0, 0.4955], ["Ga", 0.1667, 0.3333, 0.4955], ["Ga", 0.3333, 0.6667, 0.4955], ["Ga", 0.3333, 0.1667, 0.4955], ["Ga", 0.5, 0.5, 0.4955], ["Ga", 0.6667, 0.8333, 0.4955], ["Ga", 0.5, 0.0, 0.4955], ["Ga", 0.6667, 0.3333, 0.4955], ["Ga", 0.8333, 0.6667, 0.4955], ["Ga", 0.8333, 0.1667, 0.4955], ["N", 0.1667, 0.6667, 0.4816], ["N", 0.3333, 1.0, 0.4816], ["N", 0.1667, 0.1667, 0.4816], ["N", 0.3333, 0.5, 0.4816], ["N", 0.5, 0.8333, 0.4816], ["N", 0.5, 0.3333, 0.4816], ["N", 0.6667, 0.6667, 0.4816], ["N", 0.8333, 1.0, 0.4816], ["N", 0.6667, 0.1667, 0.4816], ["N", 0.8333, 0.5, 0.4816], ["N", 0.0, 0.8333, 0.4816], ["N", 1.0, 0.3333, 0.4816], ["Ga", 0.1667, 0.6667, 0.4392], ["Ga", 0.3333, 1.0, 0.4392], ["Ga", 0.1667, 0.1667, 0.4392], ["Ga", 0.3333, 0.5, 0.4392], ["Ga", 0.5, 0.8333, 0.4392], ["Ga", 0.5, 0.3333, 0.4392], ["Ga", 0.6667, 0.6667, 0.4392], ["Ga", 0.8333, 1.0, 0.4392], ["Ga", 0.6667, 0.1667, 0.4392], ["Ga", 0.8333, 0.5, 0.4392], ["Ga", 0.0, 0.8333, 0.4392], ["Ga", 1.0, 0.3333, 0.4392], ["N", 0.0, 0.5, 0.4253], ["N", 0.1667, 0.8333, 0.4253], ["N", 0.0, 0.0, 0.4253], ["N", 0.1667, 0.3333, 0.4253], ["N", 0.3333, 0.6667, 0.4253], ["N", 0.3333, 0.1667, 0.4253], ["N", 0.5, 0.5, 0.4253], ["N", 0.6667, 0.8333, 0.4253], ["N", 0.5, 0.0, 0.4253], ["N", 0.6667, 0.3333, 0.4253], ["N", 0.8333, 0.6667, 0.4253], ["N", 0.8333, 0.1667, 0.4253], ["Ga", 0.0, 0.5, 0.3829], ["Ga", 0.1667, 0.8333, 0.3829], ["Ga", 0.0, 0.0, 0.3829], ["Ga", 0.1667, 0.3333, 0.3829], ["Ga", 0.3333, 0.6667, 0.3829], ["Ga", 0.3333, 0.1667, 0.3829], ["Ga", 0.5, 0.5, 0.3829], ["Ga", 0.6667, 0.8333, 0.3829], ["Ga", 0.5, 0.0, 0.3829], ["Ga", 0.6667, 0.3333, 0.3829], ["Ga", 0.8333, 0.6667, 0.3829], ["Ga", 0.8333, 0.1667, 0.3829], ["N", 0.1667, 0.6667, 0.369], ["N", 0.3333, 1.0, 0.369], ["N", 0.1667, 0.1667, 0.369], ["N", 0.3333, 0.5, 0.369], ["N", 0.5, 0.8333, 0.369], ["N", 0.5, 0.3333, 0.369], ["N", 0.6667, 0.6667, 0.369], ["N", 0.8333, 1.0, 0.369], ["N", 0.6667, 0.1667, 0.369], ["N", 0.8333, 0.5, 0.369], ["N", 0.0, 0.8333, 0.369], ["N", 1.0, 0.3333, 0.369], ["H", 0.3333, 1.0, 0.3469], ["H", 0.1667, 0.1667, 0.3469], ["H", 0.3333, 0.5, 0.3469], ["H", 0.5, 0.8333, 0.3469], ["H", 0.6667, 0.6667, 0.3469], ["H", 0.6667, 0.1667, 0.3469], ["H", 0.8333, 0.5, 0.3469], ["H", 0.0, 0.8333, 0.3469], ["H", 1.0, 0.3333, 0.3469], ["Ga", 0.0042, 0.504, 0.0007], ["Ga", 0.1663, 0.8322, 0.9983], ["Ga", 0.9932, 0.9906, 0.9968], ["Ga", 0.1667, 0.3333, 0.0079], ["Ga", 0.3355, 0.668, 0.0056], ["Ga", 0.3305, 0.166, 0.9955], ["Ga", 0.4998, 0.4998, 0.9987], ["Ga", 0.6637, 0.8282, 0.999], ["Ga", 0.5053, 0.9974, 0.9976], ["Ga", 0.6643, 0.3304, 0.9981], ["Ga", 0.8298, 0.6641, 0.9996], ["Ga", 0.8374, 0.1672, 0.9987], ["N", 0.166, 0.6692, 0.0155], ["N", 0.3352, 0.0004, 0.0112], ["N", 0.1624, 0.1618, 0.0121], ["N", 0.3348, 0.4974, 0.0157], ["N", 0.5039, 0.8361, 0.0152], ["N", 0.497, 0.3302, 0.0124], ["N", 0.6649, 0.6644, 0.0143], ["N", 0.8329, 0.9979, 0.0127], ["N", 0.6698, 0.1672, 0.0128], ["N", 0.8324, 0.4968, 0.0131], ["N", 0.0001, 0.831, 0.0131], ["N", 0.0003, 0.3351, 0.0146], ["Ga", 0.1655, 0.6677, 0.0569], ["Ga", 0.3341, 1.0, 0.0545], ["Ga", 0.1663, 0.163, 0.0559], ["Ga", 0.3356, 0.5006, 0.0577], ["Ga", 0.5025, 0.836, 0.0566], ["Ga", 0.4996, 0.3326, 0.0549], ["Ga", 0.6666, 0.6667, 0.0559], ["Ga", 0.8333, 0.9994, 0.0551], ["Ga", 0.6668, 0.1668, 0.0552], ["Ga", 0.8322, 0.4993, 0.0555], ["Ga", 0.0001, 0.8328, 0.0554], ["Ga", 0.9978, 0.3334, 0.0571], ["N", 0.0, 0.5, 0.0702], ["N", 0.1667, 0.8333, 0.0702], ["N", 0.0, 0.0, 0.0702], ["N", 0.1667, 0.3333, 0.0702], ["N", 0.3333, 0.6667, 0.0702], ["N", 0.3333, 0.1667, 0.0702], ["N", 0.5, 0.5, 0.0702], ["N", 0.6667, 0.8333, 0.0702], ["N", 0.5, 0.0, 0.0702], ["N", 0.6667, 0.3333, 0.0702], ["N", 0.8333, 0.6667, 0.0702], ["N", 0.8333, 0.1667, 0.0702], ["Ga", 0.0, 0.5, 0.1126], ["Ga", 0.1667, 0.8333, 0.1126], ["Ga", 0.0, 0.0, 0.1126], ["Ga", 0.1667, 0.3333, 0.1126], ["Ga", 0.3333, 0.6667, 0.1126], ["Ga", 0.3333, 0.1667, 0.1126], ["Ga", 0.5, 0.5, 0.1126], ["Ga", 0.6667, 0.8333, 0.1126], ["Ga", 0.5, 0.0, 0.1126], ["Ga", 0.6667, 0.3333, 0.1126], ["Ga", 0.8333, 0.6667, 0.1126], ["Ga", 0.8333, 0.1667, 0.1126], ["N", 0.1667, 0.6667, 0.1264], ["N", 0.3333, 1.0, 0.1264], ["N", 0.1667, 0.1667, 0.1264], ["N", 0.3333, 0.5, 0.1264], ["N", 0.5, 0.8333, 0.1264], ["N", 0.5, 0.3333, 0.1264], ["N", 0.6667, 0.6667, 0.1264], ["N", 0.8333, 1.0, 0.1264], ["N", 0.6667, 0.1667, 0.1264], ["N", 0.8333, 0.5, 0.1264], ["N", 0.0, 0.8333, 0.1264], ["N", 1.0, 0.3333, 0.1264], ["Ga", 0.1667, 0.6667, 0.1688], ["Ga", 0.3333, 1.0, 0.1688], ["Ga", 0.1667, 0.1667, 0.1688], ["Ga", 0.3333, 0.5, 0.1688], ["Ga", 0.5, 0.8333, 0.1688], ["Ga", 0.5, 0.3333, 0.1688], ["Ga", 0.6667, 0.6667, 0.1688], ["Ga", 0.8333, 1.0, 0.1688], ["Ga", 0.6667, 0.1667, 0.1688], ["Ga", 0.8333, 0.5, 0.1688], ["Ga", 0.0, 0.8333, 0.1688], ["Ga", 1.0, 0.3333, 0.1688], ["N", 0.0, 0.5, 0.1827], ["N", 0.1667, 0.8333, 0.1827], ["N", 0.0, 0.0, 0.1827], ["N", 0.1667, 0.3333, 0.1827], ["N", 0.3333, 0.6667, 0.1827], ["N", 0.3333, 0.1667, 0.1827], ["N", 0.5, 0.5, 0.1827], ["N", 0.6667, 0.8333, 0.1827], ["N", 0.5, 0.0, 0.1827], ["N", 0.6667, 0.3333, 0.1827], ["N", 0.8333, 0.6667, 0.1827], ["N", 0.8333, 0.1667, 0.1827], ["Ga", 0.0, 0.5, 0.2251], ["Ga", 0.1667, 0.8333, 0.2251], ["Ga", 0.0, 0.0, 0.2251], ["Ga", 0.1667, 0.3333, 0.2251], ["Ga", 0.3333, 0.6667, 0.2251], ["Ga", 0.3333, 0.1667, 0.2251], ["Ga", 0.5, 0.5, 0.2251], ["Ga", 0.6667, 0.8333, 0.2251], ["Ga", 0.5, 0.0, 0.2251], ["Ga", 0.6667, 0.3333, 0.2251], ["Ga", 0.8333, 0.6667, 0.2251], ["Ga", 0.8333, 0.1667, 0.2251], ["N", 0.1667, 0.6667, 0.239], ["N", 0.3333, 1.0, 0.239], ["N", 0.1667, 0.1667, 0.239], ["N", 0.3333, 0.5, 0.239], ["N", 0.5, 0.8333, 0.239], ["N", 0.5, 0.3333, 0.239], ["N", 0.6667, 0.6667, 0.239], ["N", 0.8333, 1.0, 0.239], ["N", 0.6667, 0.1667, 0.239], ["N", 0.8333, 0.5, 0.239], ["N", 0.0, 0.8333, 0.239], ["N", 1.0, 0.3333, 0.239], ["H", 0.3333, 1.0, 0.2611], ["H", 0.1667, 0.1667, 0.2611], ["H", 0.3333, 0.5, 0.2611], ["H", 0.5, 0.8333, 0.2611], ["H", 0.6667, 0.6667, 0.2611], ["H", 0.6667, 0.1667, 0.2611], ["H", 0.8333, 0.5, 0.2611], ["H", 0.0, 0.8333, 0.2611], ["H", 1.0, 0.3333, 0.2611], ["O", 0.8209, 0.7464, 0.8858], ["Dy", 0.6504, 0.7216, 0.788], ["Dy", 0.3, 0.0343, 0.7412], ["O", 0.3801, 0.6813, 0.8599], ["Dy", 0.6926, 0.3299, 0.7637], ["O", 0.7542, 0.7818, 0.6949], ["O", 0.8737, 0.1888, 0.9595], ["O", 0.5348, 0.0067, 0.6478], ["O", 0.1362, 0.9847, 0.7741], ["O", 0.1068, 0.7432, 0.8819], ["O", 0.1517, 0.4551, 0.8335], ["O", 0.1279, 0.968, 0.7083], ["O", 0.9191, 0.4377, 0.7628], ["O", 0.7701, 0.8542, 0.829], ["O", 0.6556, 0.3396, 0.6504], ["O", 0.4938, 0.5968, 0.8204], ["Dy", 0.4676, 0.6675, 0.933], ["O", 0.3265, 0.2366, 0.7228], ["Dy", 0.863, 0.3629, 0.9328], ["O", 0.5691, 0.2449, 0.8082], ["Dy", 0.9521, 0.2755, 0.7306], ["O", 0.4953, 0.6007, 0.7481], ["O", 0.3535, 0.8755, 0.8255], ["Dy", 0.7213, 0.0041, 0.9329], ["Dy", 0.7474, 0.9786, 0.6848], ["Dy", 0.3344, 0.6576, 0.8131], ["O", 0.0349, 0.5161, 0.9607], ["Dy", 0.852, 0.2024, 0.8718], ["Dy", 0.8793, 0.5979, 0.8631], ["O", 0.6828, 0.8617, 0.6446], ["O", 0.5464, 0.8967, 0.7099], ["Al", 0.1924, 0.9285, 0.8781], ["O", 0.099, 0.9759, 0.9024], ["O", 0.6697, 0.3832, 0.718], ["Dy", 0.6492, 0.4977, 0.9316], ["O", 0.835, 0.3773, 0.8497], ["Dy", 0.5509, 0.0348, 0.8019], ["O", 0.491, 0.5085, 0.9596], ["Dy", 0.4892, 0.2748, 0.6857], ["O", 0.9923, 0.4576, 0.7055], ["Dy", 0.8729, 0.0589, 0.7981], ["O", 0.523, 0.3071, 0.9026], ["O", 0.9883, 0.9676, 0.9572], ["Dy", 0.5984, 0.2636, 0.8589], ["Dy", 0.0709, 0.6281, 0.7382], ["O", 0.522, 0.8253, 0.7859], ["Dy", 0.4036, 0.7408, 0.744], ["O", 0.5313, 0.4935, 0.6889], ["Dy", 0.836, 0.469, 0.6802], ["O", 0.4327, 0.0583, 0.7012], ["O", 0.9055, 0.0701, 0.9011], ["Dy", 0.1034, 0.1445, 0.9268], ["O", 0.9988, 0.0039, 0.6506], ["O", 0.6653, 0.5087, 0.8487], ["O", 0.6692, 0.5187, 0.7737], ["O", 0.9752, 0.1462, 0.8395], ["Al", 0.5755, 0.065, 0.7196], ["O", 0.8091, 0.8914, 0.7644], ["O", 0.3267, 0.6601, 0.9671], ["O", 0.6913, 0.1689, 0.9061], ["Dy", 0.9989, 0.997, 0.7422], ["Dy", 0.2022, 0.2851, 0.8383], ["O", 0.7466, 0.1681, 0.7088], ["Dy", 0.4674, 0.8991, 0.8723], ["O", 0.6308, 0.0756, 0.8477], ["O", 0.6565, 0.3268, 0.9574], ["O", 0.3281, 0.1928, 0.6511], ["O", 0.8203, 0.6476, 0.6484], ["Dy", 0.9364, 0.9504, 0.8655], ["O", 0.127, 0.9599, 0.8453], ["Dy", 0.2842, 0.3861, 0.7521], ["O", 0.2513, 0.6935, 0.7069], ["Dy", 0.361, 0.864, 0.6736], ["O", 0.0334, 0.1901, 0.7646], ["O", 0.8475, 0.5324, 0.9101], ["O", 0.1567, 0.8001, 0.9576], ["O", 0.3515, 0.6722, 0.6491], ["Dy", 0.1601, 0.8539, 0.8069], ["Al", 0.4071, 0.3566, 0.8877], ["Dy", 0.1693, 0.5047, 0.6764], ["O", 0.5333, 0.0062, 0.958], ["O", 0.9509, 0.0956, 0.7052], ["Dy", 0.9907, 0.8265, 0.6759], ["O", 0.0201, 0.636, 0.8198], ["Dy", 0.1583, 0.1859, 0.6823], ["O", 0.168, 0.361, 0.7103], ["Dy", 0.9651, 0.4229, 0.8092], ["O", 0.3113, 0.1609, 0.9556], ["O", 0.5011, 0.5335, 0.8994], ["Dy", 0.1609, 0.5678, 0.8779], ["Dy", 0.6304, 0.6568, 0.6593], ["O", 0.274, 0.6714, 0.9157], ["O", 0.2256, 0.5513, 0.7671], ["O", 0.8152, 0.6537, 0.9603], ["Dy", 0.9752, 0.7792, 0.9295], ["O", 0.3694, 0.0146, 0.8887], ["O", 0.0021, 0.3763, 0.8981], ["Dy", 0.4691, 0.1292, 0.932], ["O", 0.5958, 0.8389, 0.8987], ["O", 0.9958, 0.4908, 0.648], ["Al", 0.193, 0.6648, 0.9487], ["O", 0.9127, 0.657, 0.7108], ["Dy", 0.6066, 0.6811, 0.8632], ["Dy", 0.515, 0.4098, 0.8111], ["O", 0.2503, 0.8198, 0.7615], ["O", 0.3022, 0.3234, 0.7962], ["O", 0.4049, 0.2986, 0.8518], ["O", 0.1671, 0.8307, 0.6502], ["O", 0.6462, 0.8187, 0.9597], ["O", 0.1582, 0.3327, 0.6489], ["Dy", 0.6725, 0.5873, 0.7259], ["O", 0.7825, 0.1862, 0.7905], ["O", 0.2282, 0.2911, 0.8909], ["O", 0.5321, 0.0975, 0.7546]]}, "definitions": "The barrier for holes is the channel's valence edge less the insulator's, and that for electrons is the insulator's conduction edge less the channel's. By our own rule, the glass's valence edge passes over one filled level for every 20 anions, which in oxides usually puts it 0.2 to 0.7 eV under the highest, and with nitrogen can put it further. Its conduction edge passes over up to as many empty levels that are spread over fewer than ten atoms.", "run_times": ["r²SCAN and HSE06 on the channel's crystal in our DFT code (4 atoms): 11 s on 16 vCPUs (Intel Xeon).", "melt, quench and vibrations of the glass with PET-MAD, 6 runs (100 atoms): 1,409 to 1,731 s each on 4 vCPUs (AMD EPYC).", "r²SCAN relaxation of the glass in our DFT code, 6 runs (100 atoms): 188 to 590 s each on 16 vCPUs (Intel Xeon).", "levels of the glass in our DFT code, once with HSE06 and twice with dielectric-dependent PBE0, 6 runs (100 atoms): 332 to 655 s each on 16 vCPUs (Intel Xeon).", "melt and quench of the insulator on the channel with PET-MAD, 10 runs (282 atoms): 509 to 1,681 s each on 16 vCPUs (AMD EPYC, Intel Xeon).", "r²SCAN relaxation of the stack in our DFT code, 10 runs (372 atoms): 455 to 1,634 s each on 16 vCPUs (Intel Xeon)."]}